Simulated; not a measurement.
{"formula": "YCoSn2", "space_group": "Immm", "property": "electric field gradients and quadrupole couplings", "method": {"name": "r²SCAN", "program": "dft", "known_error": "In our tests on 74 crystals, 83 quadrupole couplings of various elements lay typically 10% from the measured ones, and within 25% four times in five, though small ones can be far off."}, "notes": ["The gradients are for atoms at rest. Vzz is the tensor's principal value of largest size. A coupling is the size of eQVzz/h, for the isotope's tabulated quadrupole moment Q (Stone, IAEA, INDC(NDS)-0833, 2021). A site's number counts its element's sites in the structure's order.", "Spin–orbit coupling is left out, which can move the gradients at and beside Sn. In our tests it moved some heavy elements' by next to nothing, and Bi's in Bi₂Se₃ by over half.", "The remaining notes are on the crystal's structure and ground state.", "r²SCAN puts the magnetic metals Cr, Fe and Co too low in energy beside many of their compounds, so one that has been made can seem unstable, most of all where that element is among its competing phases."], "caution": "Some of these results are doubtful; see the notes after them.", "structure": {"cell": {"a": 4.438, "b": 9.277, "c": 16.638}, "sites": [["Y", "4g", 0, 0.2308, 0], ["Y", "4i", 0, 0, 0.2097], ["Co", "8l", 0, 0.2512, 0.3535], ["Sn", "4i", 0, 0, 0.4137], ["Sn", "4j", 0.5, 0, 0.0835], ["Sn", "8l", 0, 0.3335, 0.1968]], "relaxed_in": "r²SCAN", "starting_structure": "a calculated one from the Alexandria database"}, "values": {"sites": {"Y1": {"Vzz_1e21_V_per_m2": 4.6, "asymmetry": 0.9}, "Y2": {"Vzz_1e21_V_per_m2": -1.94, "asymmetry": 0.23}, "Co": {"Vzz_1e21_V_per_m2": -2.75, "asymmetry": 0.71, "Vzz_axis": "towards a neighbouring Sn", "isotope": "59Co", "quadrupole_coupling_size_MHz": 27.9, "highest_NQR_line_MHz": 5.66}, "Sn1": {"Vzz_1e21_V_per_m2": -23.0, "asymmetry": 0.38}, "Sn2": {"Vzz_1e21_V_per_m2": -11.5, "asymmetry": 0.63}, "Sn3": {"Vzz_1e21_V_per_m2": 18.9, "asymmetry": 0.15}}}, "ground_state": {"method": "r²SCAN", "program": "dft", "energy_above_hull_meV_per_atom": 80, "magnetic_order": "none"}, "notes_on_the_results": {"notes": ["By Löwdin's projections, Co's d orbitals hold 8.09 electrons, and dxy + dx²−y² − (dxz + dyz)/2 − dz² is −0.04, with z along the axis of Vzz. These counts move charge from anions to cations, so they compare only between sites with like neighbours, and to about 0.03 electron. A positive imbalance makes Vzz more positive, but uneven p orbitals, which aren't counted, often outweigh it.", "At Y1, Y2, Sn1, Sn2 and Sn3, a coarser mesh of k-points may change the gradient by up to a quarter, or by 0.04 × 10²¹ V/m² where it is small.", "Where the asymmetry is near 1, Vzz's sign and axis say little."]}, "run_times": {"this_property": ["r²SCAN single point with electric field gradients, 2 runs (16 atoms): 29 s (288 k-points) and 47 s (648 k-points) on 16 vCPUs (Intel Xeon).", "r²SCAN single point (16 atoms, 288 k-points): 30 s on 16 vCPUs (Intel Xeon).", "Together these used 28 vCPU-minutes."]}}